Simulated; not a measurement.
{"formula": "Zr3Cu3Al2", "space_group": "P6_3/mcm", "property": "Bader charges", "method": {"name": "r²SCAN, with Bader's analysis of the density", "program": "our DFT code", "known_error": "In our tests on over 100 crystals, our DFT code's and VASP's mean charges of an element differed by 0.01 e in the median, and by about 0.3 e at most, in perchlorates, where our DFT code's match a calculation with all the electrons."}, "notes": ["A Bader charge is not an oxidation state: in a salt it's usually smaller, and in an alloy it also counts how the atoms share the space.", "Our own script averages the atoms' charges, and gives any maximum of the density on a bond between two like atoms of a non-metal or metalloid to those atoms.", "Electrons between the atoms, as in an electride, count as an atom's unless the density has a maximum there."], "values": {"mean_charges_e": {"Zr": 1.15, "Cu": -1.57, "Al": 0.63}, "mean_basin_volumes_Å3": {"Zr": 16.8, "Cu": 19.4, "Al": 12.5}}, "structure": {"cell": {"a": 7.705, "c": 5.194}, "sites": [["Zr", "6g", 0.2541, 0, 0.25], ["Cu", "6g", 0.596, 0, 0.25], ["Al", "4d", "1/3", "2/3", 0]], "relaxed_in": "r²SCAN", "starting_structure": "a calculated one from the Alexandria database"}, "ground_state": {"method": "r²SCAN", "program": "our DFT code", "energy_above_hull_meV_per_atom": 92, "magnetic_order": "none"}, "run_times": {"this_property": ["Our DFT code, r²SCAN single point with Bader charges (16 atoms, 490 k-points): 42 s on 4 vCPUs (AMD EPYC)."]}}